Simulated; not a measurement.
{"material": "P6₃/mmc Zr(0001) on P6/mmm AlB₂(10-11)", "family": "joints between two conductors", "design": {"substrate": "AlB2", "film": "Zr", "fit": 1}, "method": "One abrupt interface between two stoichiometric slabs in vacuum, at 0 K, with the film strained to the substrate. Indices are on the axes of each space group's standard setting. Each crystal was relaxed beforehand in r²SCAN+rVV10 in VASP. The learned potential PET-MAD ranked its faces and endings, and with D3 chose the arrangement, and but for magnetic metals and some other magnets set the film's thinning and inner displacements and each slab's far face, which DFT holds as they are. r²SCAN+rVV10 in our DFT code (PAW, 480 eV, dipole correction) relaxed up to 6 Å on each side of the interface, and the same atoms of each slab alone, for up to three pairs of endings. The values are those of the pair with the highest work of separation less the cost of its two cuts, which is the potential's less what the bare slabs gain in DFT.", "check_against_measurements": {"summary": "The works were compared with published values for 30 pairs. The 6 pairs of solid elements, whose values rest on estimated surface energies, were 0.27 J/m² off (root mean square), but the 24 of a metal on a carbide, nitride or boride, mostly measured as liquid drops and then raised by 28% (the median by which the solid metals' calculated surface energies exceed their liquids' measured surface tensions), were 1.3 J/m² too high on average, and their differences hardly beat predicting none (1.15 against 1.26 J/m²). The work functions of 41 faces, nearly all of elements, were 0.31 eV off, and 0.11 eV too low on average. Works between other compounds, and the distance, are unchecked. About a fifth of the library was added after this comparison: most of its magnets, ordered alloys and semimetals, every crystal of over 24 atoms, and those with Pr, Nd or a noble gas.", "properties": {"work of separation": {"bar": "missed, with an error in a change of 1.18 J/m², against a bar of 0.45 and 1.44 for predicting no change", "least_change_taken_as_resolved": "1.45 J/m²"}, "contact potential": {"bar": "missed, with an error in a change of 0.41 eV, against a bar of 0.30 and 0.82 for predicting no change", "least_change_taken_as_resolved": "0.45 eV"}}}, "warnings": ["Nothing tests how far the two crystals would react in time, or whether this interface could be grown. Other faces, endings or oxygen contents can give very different values."], "substrate": {"formula": "AlB2", "space_group": "P6/mmm", "lattice_lengths_A": [2.988, 2.988, 3.265], "face": "(10-11)", "cells_in_the_ending": 1, "outer_planes_before_relaxing": "B, Al at 0.3 Å, B at 0.7 Å, B at 2.0 Å", "on_the_relaxed_bare_face": "each element's outermost atom lies at a depth of 0.0 Å for Al and 0.0 Å for B", "bare_work_function_eV": 4.49}, "film": {"formula": "Zr", "space_group": "P6_3/mmc", "lattice_lengths_A": [3.236, 3.236, 5.14], "face": "(0001)", "cells_in_the_ending": 1, "outer_planes_before_relaxing": "Zr, Zr at 2.6 Å", "note": "The lattice lengths are the unstrained crystal's, and the bare levels the strained film's.", "bare_work_function_eV": 4.41}, "fit": "7 cells of Zr(0001) on 5 of AlB₂(10-11), with [1-540] along [10-1-2], in 62.2 Å² and 125 atoms; the film is strained by +0.8% and −2.7% in the plane and +0.6% along its normal", "values": {"work_of_separation_J_per_m2": 4.05, "shortest_distance_across_A": 2.34, "contact_potential_eV": -0.08}, "standard_errors": {}, "definitions": {"work_of_separation_J_per_m2": "The energy to part the interface into two relaxed slabs, with the film still strained.", "shortest_distance_across_A": "The shortest distance between an atom of the substrate and one of the film.", "contact_potential_eV": "The film's work function less the substrate's, on the bare faces that join."}, "search": ["the learned potential PET-MAD, with D3's dispersion, relaxed 32 placings, and has a work of separation of 4.83 J/m² for this one", "AlB₂ ends, before relaxing and in one cell of its face, in B, Al at 0.3 Å, B at 0.7 Å, B at 2.0 Å", "Zr ends, before relaxing and in one cell of its face, in Zr, Zr at 2.6 Å"], "other_endings": [], "bonding": "shortest distance across 2.34 Å (Zr–B, the film's atom first); contacts within 1.17 times their covalent radii and 0.7 Å of both atoms' shortest: Zr–B 28.9 per nm² at 2.34–2.85 Å, Zr–Al 19.3 per nm² at 2.69–3.04 Å", "structure": {"cell_A": [[0.0, 8.332, 0.0], [-7.471, -4.166, 0.0], [0.0, 0.0, 35.84]], "symbols": "B Al B B Al B B Al B B Al B B Al B B Al B B Al B B Al B B Al B B Al B B Al B B Al B B Al B B Al B B Al B B Al B B Al B B Al B B Al B B Al B B Al B B Al B B Al B B Al B B Al B B Al B B Al B B Al B B Al B B Al B Zr Zr Zr Zr Zr Zr Zr Zr Zr Zr Zr Zr Zr Zr Zr Zr Zr Zr Zr Zr Zr Zr Zr Zr Zr Zr Zr Zr Zr Zr Zr Zr Zr Zr Zr", "substrate_atoms": 90, "positions_from_the_learned_potential_A": [[-5.98, 1.98, 6.54], [-4.49, 0.31, 6.68], [-4.48, 2.59, 7.05], [-4.48, 3.67, 8.43], [-5.98, 1.89, 8.77], [-4.48, 0.05, 9.08], [-4.48, 1.16, 10.42], [-4.48, 3.51, 10.76], [-5.98, 1.69, 11.1], [-5.98, 2.77, 12.45], [-4.48, 0.96, 12.75], [-4.48, 3.33, 13.13], [-5.97, 0.24, 14.37], [-5.98, 2.58, 14.82], [-4.49, 0.82, 15.01], [-4.53, 1.79, 16.44], [-5.99, -0.01, 16.61], [-6.02, 2.13, 17.22], [-2.99, 1.98, 6.54], [-1.5, 0.31, 6.68], [-1.5, 2.59, 7.05], [-1.49, 3.67, 8.43], [-2.99, 1.89, 8.77], [-1.49, 0.05, 9.08], [-1.49, 1.16, 10.42], [-1.49, 3.51, 10.76], [-2.99, 1.69, 11.1], [-2.99, 2.77, 12.45], [-1.5, 0.96, 12.78], [-1.51, 3.31, 13.11], [-2.99, 0.24, 14.43], [-3.02, 2.6, 14.82], [-1.5, 0.82, 15.09], [-1.52, 1.94, 16.44], [-2.83, 0.05, 16.74], [-3.09, 2.33, 17.22], [-4.49, -2.19, 6.54], [-2.99, 4.47, 6.68], [-2.99, -1.58, 7.05], [-2.99, -0.5, 8.43], [-4.48, -2.27, 8.77], [-2.99, 4.22, 9.08], [-2.99, 5.32, 10.42], [-2.99, -0.66, 10.76], [-4.48, -2.47, 11.1], [-4.48, -1.4, 12.45], [-2.99, 5.12, 12.78], [-2.98, -0.85, 13.11], [-4.47, 4.39, 14.51], [-4.45, -1.57, 14.79], [-2.97, 4.97, 15.14], [-2.95, 6.13, 16.46], [-4.71, 4.07, 16.98], [-4.41, -1.57, 17.1], [-0.0, 1.98, 6.54], [-5.98, 4.47, 6.68], [-5.98, -1.58, 7.05], [-5.97, -0.5, 8.43], [-0.0, 1.89, 8.77], [-5.97, 4.22, 9.08], [-5.98, -3.01, 10.42], [-5.98, -0.66, 10.76], [-7.47, -2.47, 11.1], [-0.0, 2.77, 12.45], [-5.98, -3.21, 12.8], [-5.97, -0.88, 13.1], [-7.47, -3.94, 14.49], [-0.03, 2.61, 14.79], [-5.96, 4.94, 15.18], [-5.94, -2.19, 16.44], [-7.44, -4.06, 16.82], [-0.04, 2.59, 17.13], [-1.5, 6.14, 6.54], [-0.01, 4.47, 6.68], [-0.0, 6.75, 7.05], [-7.47, 3.67, 8.43], [-1.49, 6.06, 8.77], [-7.47, 0.05, 9.08], [-7.47, 1.16, 10.42], [-0.0, 7.67, 10.76], [-1.49, 5.86, 11.1], [-1.49, 6.93, 12.45], [-0.01, 5.12, 12.75], [-7.47, 3.32, 13.12], [-1.5, 4.4, 14.44], [-1.47, 6.74, 14.81], [-7.46, 0.8, 14.98], [-7.46, 1.73, 16.4], [-1.83, 4.15, 16.86], [-1.36, 6.46, 17.13], [-4.65, 0.81, 29.3], [-2.89, 0.28, 26.86], [-4.62, 0.82, 24.25], [-2.88, 0.33, 21.6], [-4.52, 0.88, 18.83], [-6.78, 3.19, 29.3], [-5.02, 2.66, 26.86], [-6.76, 3.2, 24.25], [-5.06, 2.58, 21.73], [-6.75, 3.27, 19.28], [-3.58, 3.78, 29.3], [-1.82, 3.25, 26.86], [-3.56, 3.8, 24.25], [-1.68, 3.25, 21.7], [-3.38, 3.76, 19.41], [-1.44, 1.4, 29.3], [-7.16, -3.29, 26.86], [-1.42, 1.42, 24.25], [-7.19, -3.29, 21.71], [-1.41, 1.52, 18.93], [-5.71, -2.17, 29.3], [-3.96, 5.63, 26.86], [-5.69, -2.16, 24.25], [-4.08, 5.66, 21.71], [-5.86, -2.18, 18.93], [-2.51, 6.76, 29.3], [-0.75, 6.23, 26.86], [-2.49, 6.77, 24.25], [-0.91, 6.19, 21.67], [-2.72, 6.65, 19.02], [-0.38, 4.38, 29.3], [-6.09, -0.32, 26.86], [-0.36, 4.39, 24.25], [-6.06, -0.27, 21.58], [-0.14, 4.68, 18.86]], "relaxed_positions_A": [[-5.98, 1.98, 6.54], [-4.49, 0.31, 6.68], [-4.48, 2.59, 7.05], [-4.48, 3.67, 8.43], [-5.98, 1.89, 8.77], [-4.48, 0.05, 9.08], [-4.48, 1.16, 10.42], [-4.48, 3.51, 10.76], [-5.98, 1.69, 11.1], [-5.98, 2.77, 12.45], [-4.48, 0.98, 12.76], [-4.48, 3.34, 13.12], [-5.97, 0.25, 14.37], [-5.97, 2.59, 14.86], [-4.49, 0.81, 15.03], [-4.53, 1.78, 16.46], [-6.02, 0.0, 16.65], [-6.06, 2.15, 17.23], [-2.99, 1.98, 6.54], [-1.5, 0.31, 6.68], [-1.5, 2.59, 7.05], [-1.49, 3.67, 8.43], [-2.99, 1.89, 8.77], [-1.49, 0.05, 9.08], [-1.49, 1.16, 10.42], [-1.49, 3.51, 10.76], [-2.99, 1.69, 11.1], [-2.99, 2.77, 12.45], [-1.5, 0.97, 12.77], [-1.51, 3.32, 13.1], [-2.99, 0.25, 14.41], [-3.05, 2.63, 14.87], [-1.5, 0.82, 15.1], [-1.53, 1.93, 16.46], [-2.91, 0.08, 16.73], [-3.11, 2.35, 17.25], [-4.49, -2.19, 6.54], [-2.99, 4.47, 6.68], [-2.99, -1.58, 7.05], [-2.99, -0.5, 8.43], [-4.48, -2.27, 8.77], [-2.99, 4.22, 9.08], [-2.99, 5.32, 10.42], [-2.99, -0.66, 10.76], [-4.48, -2.47, 11.1], [-4.48, -1.4, 12.45], [-2.99, 5.13, 12.78], [-2.98, -0.84, 13.1], [-4.48, 4.4, 14.48], [-4.46, -1.58, 14.82], [-2.98, 4.98, 15.15], [-2.97, 6.14, 16.47], [-4.78, 4.0, 17.15], [-4.43, -1.59, 17.13], [-0.0, 1.98, 6.54], [-5.98, 4.47, 6.68], [-5.98, -1.58, 7.05], [-5.97, -0.5, 8.43], [0.0, 1.89, 8.77], [-5.97, 4.22, 9.08], [-5.98, -3.01, 10.42], [-5.98, -0.66, 10.76], [-7.47, -2.47, 11.1], [0.0, 2.77, 12.45], [-5.98, -3.2, 12.79], [-5.97, -0.86, 13.09], [-7.47, -3.91, 14.46], [-0.05, 2.64, 14.83], [-5.97, 4.95, 15.18], [-5.96, -2.19, 16.46], [-7.46, -4.04, 16.82], [-0.05, 2.58, 17.16], [-1.5, 6.14, 6.54], [-0.01, 4.47, 6.68], [-0.0, 6.75, 7.05], [-7.47, 3.67, 8.43], [-1.49, 6.06, 8.77], [-7.47, 0.05, 9.08], [-7.47, 1.16, 10.42], [0.0, 7.67, 10.76], [-1.49, 5.86, 11.1], [-1.49, 6.93, 12.45], [-0.01, 5.13, 12.75], [-7.47, 3.34, 13.12], [-1.5, 4.42, 14.41], [-1.46, 6.74, 14.83], [-7.47, 0.81, 14.98], [-7.48, 1.76, 16.41], [-1.9, 4.16, 16.96], [-1.38, 6.5, 17.15], [-4.64, 0.87, 29.35], [-2.88, 0.33, 26.91], [-4.62, 0.88, 24.3], [-2.84, 0.42, 21.65], [-4.56, 0.91, 18.91], [-6.77, 3.25, 29.35], [-5.01, 2.71, 26.91], [-6.75, 3.26, 24.3], [-5.08, 2.63, 21.78], [-6.75, 3.32, 19.32], [-3.57, 3.84, 29.35], [-1.81, 3.31, 26.91], [-3.55, 3.85, 24.3], [-1.62, 3.3, 21.73], [-3.39, 3.81, 19.54], [-1.43, 1.46, 29.35], [-7.15, -3.24, 26.91], [-1.41, 1.47, 24.3], [-7.17, -3.21, 21.75], [-1.44, 1.48, 18.96], [-5.7, -2.11, 29.35], [-3.95, 5.69, 26.91], [-5.68, -2.1, 24.3], [-4.05, 5.79, 21.75], [-5.84, -2.16, 19.01], [-2.5, 6.82, 29.35], [-0.75, 6.28, 26.91], [-2.48, 6.83, 24.3], [-0.9, 6.27, 21.71], [-2.7, 6.7, 19.08], [-0.37, 4.44, 29.35], [-6.08, -0.26, 26.91], [-0.35, 4.45, 24.3], [-6.05, -0.21, 21.64], [-0.16, 4.67, 18.94]], "largest_force_eV_per_A": 0.045}, "run_times": ["structure search with the learned potential PET-MAD and D3 (125 atoms): 202 s on 16 vCPUs (AMD EPYC).", "r²SCAN+rVV10 relaxation of a slab in our DFT code, 3 runs (35 to 125 atoms): 56 to 276 s each on 16 vCPUs (Intel Xeon).", "r²SCAN+rVV10 single point of a slab in our DFT code, 3 runs (35 to 125 atoms): 71 to 157 s each on 16 vCPUs (AMD EPYC, Intel Xeon)."]}